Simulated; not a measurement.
{"formula": "Y6Rh2Ga", "space_group": "Immm", "property": "optical response and colour of a metal", "method": {"name": "r²SCAN", "program": "dft", "known_error": "In our tests on 21 metals, its reflectance near 633 nm missed the measured one by 4 percentage points in the median, but by 19 to 28 in copper, TiN and AuAl₂, and in an earlier test by 38 in VN."}, "notes": ["The spectrum is that of independent particles, without local fields or spin–orbit coupling. The free electrons' damping isn't calculated, but taken as 0.1 eV. The transitions between bands are smeared by 0.1 eV, and their lifetimes, which would smooth peaks and dips, are left out.", "A reflectance is a flat surface's at normal incidence, and the colour is that of its mirror reflection in daylight. They and ε are means over polarisations. The film is free-standing and has that mean ε, and the sunlight is AM1.5G. The sphere is far smaller than the wavelength, and a value for a range is a mean over photon energy. The dip is the lowest clear local minimum from 390 to 750 nm, and its place is only rough.", "The lowest plasmon is taken as the first energy at which ε₁ rises through zero with an ε₂ under 2, or under 5 if that zero is sharp. The strongest peak of energy loss can lie far higher. Over 8 eV ε₁ often grazes zero, so the plasmon can be many eV wide, and another zero could have counted. Its energy hasn't been tested against measurement."], "values": {"unscreened_plasma_energy_of_free_electrons_eV": 1.66, "least_unscreened_plasma_energy_over_polarisations_eV": 1.49, "polarisation_of_plasmon_and_onset": "along a", "lowest_plasmon_eV": 12.26, "interband_onset_eV": null, "reflectance_percent": {"450 nm": 49, "550 nm": 54, "633 nm": 54, "650 nm": 55}, "permittivity_at_633_nm": {"ε1": -1.1, "ε2": 19}, "dip_in_reflectance": {"wavelength_nm": 600, "reflectance_percent": 53}, "interband_ε2": {"0.5 eV": 55, "0.75 eV": 42, "1 eV": 36, "1.25 eV": 30, "1.5 eV": 27, "2 eV": 19, "3 eV": 11, "5 eV": 6.1}, "plasmonic_quality_−ε1/ε2_at_633_nm": 0.06, "colour_CIELAB": {"L*": 79, "a*": -3, "b*": 3, "C*": 5}, "sunlight_absorbed_by_an_opaque_piece_percent": 44, "daylight_through_a_10_nm_film_percent": 24, "width_of_hyperbolic_range_eV": 0.0, "absorption_of_a_small_sphere_in_water_um2_per_um3": {"400 to 700 nm": 18, "700 to 1350 nm": 5.1}, "mean_interband_ε2_from_800_to_2500_nm": 36}, "structure": {"cell": {"a": 9.353, "b": 9.64, "c": 10.166}, "sites": [["Y", "8l", 0, 0.3053, 0.2388], ["Y", "8m", 0.1915, 0, 0.17], ["Y", "8n", 0.2815, 0.3223, 0], ["Rh", "4g", 0, 0.1675, 0], ["Rh", "4i", 0, 0, 0.3701], ["Ga", "2b", 0, 0.5, 0.5], ["Ga", "2d", 0.5, 0, 0.5]], "relaxed_in": "r²SCAN", "starting_structure": "a calculated one from the Alexandria database"}, "ground_state": {"method": "r²SCAN", "program": "dft", "energy_above_hull_meV_per_atom": 21, "magnetic_order": "none"}, "notes_on_the_results": {"notes": ["The free electrons' plasma energy is 1.66 eV (2.0 along a, 1.5 along b and 1.5 along c). The plasmon is given for light polarised along a, where the crystal conducts best. That polarisation's ε₁ first rises through zero at 0.61 eV, but with an ε₂ of 38 that is too damped to count as a plasmon. The lowest zero that is sharp, or has little loss, is the plasmon at 12.26 eV.", "For light polarised along a, the ε₂ of the transitions between bands is already over 1 at 0.3 eV, the lowest energy that is looked at, so no onset is given. A clear window, in which it stays under 1 just above the plasmon, is looked for only where the plasmon lies under 5 eV.", "At 633 nm, by axis, ε is 1.0 + 18i along a, −0.38 + 16i along b and −4.0 + 25i along c. Depending on the polarisation, it reflects 51% along a, 50% along b and 60% along c, a contrast of 10 points.", "The absorption of a small sphere of it in water has no strong, clear peak between 0.5 and 5 eV, but rises to 87 μm² per μm³ by 5 eV. The sphere's plasmon needs ε₁ near −3.5 and a small ε₂.", "From 1.11 eV to 1.83 eV, ε₁ is negative for one polarisation and positive for another, and that is the widest of several such stretches. But to count as hyperbolic it has to be larger in size than ε₂ in both, and no such range is 0.05 eV wide. Within that stretch it comes nearest at 1.32 eV, where ε is 6.2 + 22i along a, −5.2 + 27i along b and 3.2 + 36i along c."]}, "run_times": {"this_property": ["r²SCAN single point with independent-particle optics (18 atoms, 5×5×5 k-mesh, 320 bands, k·p interpolation between the k-points): 1.9 min on 16 vCPUs (Intel Xeon)."]}}